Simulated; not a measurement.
{"series": "recombinative desorption, as the cover of the other sites changes (reaction: Cl* + H* → HCl(g); crystal: Si; face: (001)-2×1 with rebonded SB steps; at two neighbouring rebonded atoms at a step's foot (Ge–Cl and Ge–H))", "what_changes": "the cover of the other sites", "about": "These values are gathered from the members' own records, and the series may have further members that aren't given here. A pair of members is compared in the methods that have both. The methods disagree on it if two put it in opposite orders, each by more than any stated margin, and it's otherwise too close to tell if one is within that margin. Signs are counted likewise. A percentage is null where the mean size is within the margin. Agreement between methods doesn't show that they're right.", "quantities": [{"quantity": "the largest rise on the whole way from the reactants to the products, any desorption included, in eV", "methods_and_checks": [{"for": ["Cl"], "about": "Plane-wave PAW DFT on slabs in the DFT code, with no zero-point terms. A learned potential proposed the structures, r²SCAN+rVV10 converged them, and any other method is a single point on those. This sort of step missed our check against measurements. Against 6 measured barriers to the desorption of H₂ from Si, Ge and diamond, and of HCl and HBr from Ge, with zero-point terms added and the lowest of our mechanisms for each, r²SCAN+rVV10 was off by 0.33 eV on average (15% of their mean size), and too high in 4. On the same structures the error was 0.34 eV (15%) in HSE06-D3(BJ), 0.43 eV (19%) in rev-vdW-DF2, 0.49 eV (21%) in RPBE. Of 8 differences over 0.3 eV between those cases, r²SCAN+rVV10 had the right sign in 8, and was off by 0.63 eV (39%) on average. Most of the references rest on desorption peaks with an assumed prefactor, and are uncertain by about 15%. The largest misses, on diamond, are each for one mechanism. RPBE has no dispersion term, so can put a state that dispersion binds, as it does a large adsorbed molecule, far too high. The methods' agreement is therefore also counted without it. A value “on a cluster” is a hybrid's on the slab, corrected to the named method on a cluster that is cut from it, and so isn't independent of that hybrid's."}, {"for": ["H", "none"], "about": "Plane-wave PAW DFT on slabs in the DFT code, with no zero-point terms. A learned potential proposed the structures, r²SCAN+rVV10 converged them, and any other method is a single point on those. This sort of step missed our check against measurements. Against 6 measured barriers to the desorption of H₂ from Si, Ge and diamond, and of HCl and HBr from Ge, with zero-point terms added and the lowest of our mechanisms for each, r²SCAN+rVV10 was off by 0.33 eV on average (15% of their mean size), and too high in 4. On the same structures the error was 0.34 eV (15%) in HSE06-D3(BJ), 0.43 eV (19%) in rev-vdW-DF2, 0.49 eV (21%) in RPBE. Of 8 differences over 0.3 eV between those cases, r²SCAN+rVV10 had the right sign in 8, and was off by 0.63 eV (39%) on average. Most of the references rest on desorption peaks with an assumed prefactor, and are uncertain by about 15%. The largest misses, on diamond, are each for one mechanism. RPBE has no dispersion term, so can put a state that dispersion binds, as it does a large adsorbed molecule, far too high. The methods' agreement is therefore also counted without it."}], "members": [{"member": "Cl", "note": "Its own record lists a doubt.", "r²SCAN+rVV10": 2.31, "HSE06-D3(BJ)": 2.32, "rev-vdW-DF2": 2.14, "RPBE": 1.79}, {"member": "H", "note": "No path was found."}, {"member": "none", "note": "No saddle was found. Its own record lists a doubt.", "r²SCAN+rVV10": 2.13, "HSE06-D3(BJ)": 2.08, "rev-vdW-DF2": 1.79, "RPBE": 1.47}], "agreement": {"margin": 0.03, "all methods but RPBE": {"on_each_member's_sign": {"agree": 2, "disagree": 0}, "on_each_pair's_order": {"agree": 1, "disagree": 0}}, "all methods": {"on_each_member's_sign": {"agree": 2, "disagree": 0}, "on_each_pair's_order": {"agree": 1, "disagree": 0}}, "HSE06-D3(BJ) against r²SCAN+rVV10": {"on_each_member's_sign": {"agree": 2, "disagree": 0}, "on_each_pair's_order": {"agree": 1, "disagree": 0}, "mean_difference": -0.02, "mean_absolute_difference_as_percent_of_the_mean_size": 1.4, "mean_absolute_difference_in_changes_between_members_as_percent_of_their_mean_size": 33.3}, "rev-vdW-DF2 against r²SCAN+rVV10": {"on_each_member's_sign": {"agree": 2, "disagree": 0}, "on_each_pair's_order": {"agree": 1, "disagree": 0}, "mean_difference": -0.255, "mean_absolute_difference_as_percent_of_the_mean_size": 11.5, "mean_absolute_difference_in_changes_between_members_as_percent_of_their_mean_size": 94.4}, "RPBE against r²SCAN+rVV10": {"on_each_member's_sign": {"agree": 2, "disagree": 0}, "on_each_pair's_order": {"agree": 1, "disagree": 0}, "mean_difference": -0.59, "mean_absolute_difference_as_percent_of_the_mean_size": 26.6, "mean_absolute_difference_in_changes_between_members_as_percent_of_their_mean_size": 77.8}}}, {"quantity": "the reaction energy, in eV", "methods_and_checks": [{"for": ["Cl"], "about": "Plane-wave PAW DFT on slabs in the DFT code, with no zero-point terms. A learned potential proposed the structures, r²SCAN+rVV10 converged them, and any other method is a single point on those. This sort of step missed our check against measurements. Against 6 measured barriers to the desorption of H₂ from Si, Ge and diamond, and of HCl and HBr from Ge, with zero-point terms added and the lowest of our mechanisms for each, r²SCAN+rVV10 was off by 0.33 eV on average (15% of their mean size), and too high in 4. On the same structures the error was 0.34 eV (15%) in HSE06-D3(BJ), 0.43 eV (19%) in rev-vdW-DF2, 0.49 eV (21%) in RPBE. Of 8 differences over 0.3 eV between those cases, r²SCAN+rVV10 had the right sign in 8, and was off by 0.63 eV (39%) on average. Most of the references rest on desorption peaks with an assumed prefactor, and are uncertain by about 15%. The largest misses, on diamond, are each for one mechanism. RPBE has no dispersion term, so can put a state that dispersion binds, as it does a large adsorbed molecule, far too high. The methods' agreement is therefore also counted without it. A value “on a cluster” is a hybrid's on the slab, corrected to the named method on a cluster that is cut from it, and so isn't independent of that hybrid's."}, {"for": ["H", "none"], "about": "Plane-wave PAW DFT on slabs in the DFT code, with no zero-point terms. A learned potential proposed the structures, r²SCAN+rVV10 converged them, and any other method is a single point on those. This sort of step missed our check against measurements. Against 6 measured barriers to the desorption of H₂ from Si, Ge and diamond, and of HCl and HBr from Ge, with zero-point terms added and the lowest of our mechanisms for each, r²SCAN+rVV10 was off by 0.33 eV on average (15% of their mean size), and too high in 4. On the same structures the error was 0.34 eV (15%) in HSE06-D3(BJ), 0.43 eV (19%) in rev-vdW-DF2, 0.49 eV (21%) in RPBE. Of 8 differences over 0.3 eV between those cases, r²SCAN+rVV10 had the right sign in 8, and was off by 0.63 eV (39%) on average. Most of the references rest on desorption peaks with an assumed prefactor, and are uncertain by about 15%. The largest misses, on diamond, are each for one mechanism. RPBE has no dispersion term, so can put a state that dispersion binds, as it does a large adsorbed molecule, far too high. The methods' agreement is therefore also counted without it."}], "members": [{"member": "Cl", "note": "Its own record lists a doubt.", "r²SCAN+rVV10": 2.31, "HSE06-D3(BJ)": 2.32, "rev-vdW-DF2": 2.14, "RPBE": 1.79}, {"member": "H", "r²SCAN+rVV10": 2.38, "HSE06-D3(BJ)": 2.4, "rev-vdW-DF2": 2.23, "RPBE": 1.91}, {"member": "none", "note": "Its own record lists a doubt.", "r²SCAN+rVV10": 2.13, "HSE06-D3(BJ)": 2.08, "rev-vdW-DF2": 1.79, "RPBE": 1.47}], "agreement": {"margin": 0.03, "all methods but RPBE": {"on_each_member's_sign": {"agree": 3, "disagree": 0}, "on_each_pair's_order": {"agree": 3, "disagree": 0}}, "all methods": {"on_each_member's_sign": {"agree": 3, "disagree": 0}, "on_each_pair's_order": {"agree": 3, "disagree": 0}}, "HSE06-D3(BJ) against r²SCAN+rVV10": {"on_each_member's_sign": {"agree": 3, "disagree": 0}, "on_each_pair's_order": {"agree": 3, "disagree": 0}, "mean_difference": -0.00667, "mean_absolute_difference_as_percent_of_the_mean_size": 1.2, "mean_absolute_difference_in_changes_between_members_as_percent_of_their_mean_size": 28.0}, "rev-vdW-DF2 against r²SCAN+rVV10": {"on_each_member's_sign": {"agree": 3, "disagree": 0}, "on_each_pair's_order": {"agree": 3, "disagree": 0}, "mean_difference": -0.22, "mean_absolute_difference_as_percent_of_the_mean_size": 9.7, "mean_absolute_difference_in_changes_between_members_as_percent_of_their_mean_size": 76.0}, "RPBE against r²SCAN+rVV10": {"on_each_member's_sign": {"agree": 3, "disagree": 0}, "on_each_pair's_order": {"agree": 3, "disagree": 0}, "mean_difference": -0.55, "mean_absolute_difference_as_percent_of_the_mean_size": 24.2, "mean_absolute_difference_in_changes_between_members_as_percent_of_their_mean_size": 76.0}}}]}